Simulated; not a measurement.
{"formula": "BaMg4Si3", "space_group": "P4/mmm", "property": "shifts of the vibrations at Γ with pressure", "method": {"name": "harmonic modes at Γ, from force constants by perturbation theory in r²SCAN, in cells with 2% less and more volume, with the shape and atoms relaxed", "program": "The DFT code, with our own scripts for the modes and their slopes", "known_error": "In our only test on a metal, Sb, the slope was nearly twice the measured one, while in 14 insulators without moments, half of 62 measured slopes, all under 10 cm⁻¹ per GPa, were met within 0.4."}, "notes": ["A Grüneisen parameter is −d ln ν/d ln V, and a slope is that times the frequency over the bulk modulus, both at zero pressure and 0 K.", "In our tests, two codes' Grüneisen parameters differed by up to 0.15 for lines above 170 cm⁻¹, and mostly by up to 0.4 for those from 90 to 150, and none under 90 was compared. For a line near 90 cm⁻¹ that pressure softens fast, they were −5.9 and −4.4.", "In our tests on 20 non-magnetic metals in r²SCAN, 1.5 times the k-points along each axis changed the highest line's Grüneisen parameter by 3% or less in 18, and by 10 and 14% in the other two.", "The k-points can move a metal's low modes far: in our tests a denser mesh raised one by half in one metal, and made a large imaginary one real in another."], "caution": "Some of these results are doubtful; see the notes after them.", "values": {"highest_mode_slope_cm-1_per_GPa": 9.7, "highest_mode_gruneisen_parameter": 1.38, "least_gruneisen_parameter_of_modes_from_50_cm-1": 0.8, "modes": [{"frequency_cm-1": 105, "symmetry": "A2u", "allowed_in": "infrared", "gruneisen_parameter": 1.3, "slope_cm-1_per_GPa": 2.5, "kinetic_energy_and_motion": "Ba 55%, Si 32%"}, {"frequency_cm-1": 109, "symmetry": "Eu", "allowed_in": "infrared", "gruneisen_parameter": 1.8, "slope_cm-1_per_GPa": 3.5, "kinetic_energy_and_motion": "Ba 56%, Mg 27%, Si 17%"}, {"frequency_cm-1": 114, "symmetry": "Eg", "allowed_in": "Raman", "gruneisen_parameter": 1.0, "slope_cm-1_per_GPa": 2.1, "kinetic_energy_and_motion": "Mg 61%, Si 39%"}, {"frequency_cm-1": 165, "symmetry": "Eu", "allowed_in": "infrared", "gruneisen_parameter": 0.8, "slope_cm-1_per_GPa": 2.5, "kinetic_energy_and_motion": "Si 64%, Mg 36%"}, {"frequency_cm-1": 195, "symmetry": "B2u", "allowed_in": "neither Raman nor infrared", "gruneisen_parameter": 1.36, "slope_cm-1_per_GPa": 4.8, "kinetic_energy_and_motion": "Mg 100%"}, {"frequency_cm-1": 215, "symmetry": "Eg", "allowed_in": "Raman", "gruneisen_parameter": 1.39, "slope_cm-1_per_GPa": 5.4, "kinetic_energy_and_motion": "Mg 80%, Si 20%"}, {"frequency_cm-1": 247, "symmetry": "B1g", "allowed_in": "Raman", "gruneisen_parameter": 1.34, "slope_cm-1_per_GPa": 6.0, "kinetic_energy_and_motion": "Mg 100%"}, {"frequency_cm-1": 247, "symmetry": "A2u", "allowed_in": "infrared", "gruneisen_parameter": 1.15, "slope_cm-1_per_GPa": 5.1, "kinetic_energy_and_motion": "Si 97%; shifts Si₂ groups"}, {"frequency_cm-1": 266, "symmetry": "Eu", "allowed_in": "infrared", "gruneisen_parameter": 1.76, "slope_cm-1_per_GPa": 8.4, "kinetic_energy_and_motion": "Si 57%, Mg 43%; stretches Mg–Si"}, {"frequency_cm-1": 278, "symmetry": "A1g", "allowed_in": "Raman", "gruneisen_parameter": 1.2, "slope_cm-1_per_GPa": 6.0, "kinetic_energy_and_motion": "Mg 78%, Si 22%"}, {"frequency_cm-1": 281, "symmetry": "Eu", "allowed_in": "infrared", "gruneisen_parameter": 2.0, "slope_cm-1_per_GPa": 10.1, "kinetic_energy_and_motion": "Mg 64%, Si 36%; stretches Mg–Si"}, {"frequency_cm-1": 287, "symmetry": "Eg", "allowed_in": "Raman", "gruneisen_parameter": 1.42, "slope_cm-1_per_GPa": 7.4, "kinetic_energy_and_motion": "Mg 59%, Si 41%; stretches Mg–Si"}, {"frequency_cm-1": 293, "symmetry": "A2u", "allowed_in": "infrared", "gruneisen_parameter": 1.32, "slope_cm-1_per_GPa": 7.0, "kinetic_energy_and_motion": "Mg 53%, Si 45%; stretches Mg–Si"}, {"frequency_cm-1": 390, "symmetry": "A1g", "allowed_in": "Raman", "gruneisen_parameter": 1.38, "slope_cm-1_per_GPa": 9.7, "kinetic_energy_and_motion": "Si 78%, Mg 22%; stretches Si–Si"}], "bulk_modulus_GPa": 55, "percent_change_of_axes_for_1_percent_of_volume": {"a": 0.33, "c": 0.35}}, "structure": {"cell": {"a": 4.608, "c": 8.595}, "sites": [["Ba", "1a", 0, 0, 0], ["Mg", "4i", 0, 0.5, 0.3175], ["Si", "1b", 0, 0, 0.5], ["Si", "2h", 0.5, 0.5, 0.1425]], "relaxed_in": "r²SCAN", "starting_structure": "a measured one from the Crystallography Open Database"}, "ground_state": {"method": "r²SCAN", "program": "dft", "energy_above_hull_meV_per_atom": 0, "magnetic_order": "none"}, "notes_on_the_results": {"notes": ["If it's really a metal, free electrons largely hide the infrared lines.", "A separate calculation of its harmonic spectrum, by frozen waves, found no imaginary mode at its own wavevectors."]}, "run_times": {"this_property": ["r²SCAN relaxation in a fixed cell, 5 runs (8 atoms, 486 k-points): from 5 s to 9 s (both of those: 3 steps) on 16 vCPUs (AMD EPYC), summing to 36 s.", "r²SCAN DFPT Γ-point phonons with their ground state, 3 runs (8 atoms, 486 k-points): 3.1 to 3.5 min each on 16 vCPUs (AMD EPYC), summing to 9.9 min.", "Together these used 2.8 vCPU-hours."]}}